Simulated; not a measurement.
{"formula": "KLuW2O8", "space_group": "C2/c", "property": "relaxed structure and ground state", "method": {"name": "AM05", "program": "VASP 6.6.1", "in_general": "The crystal is relaxed with density functional theory in VASP, a plane-wave PAW code, using AM05, a GGA functional, with spin. DFT starts from a learned potential's guess (PET-MAD or PET-OMat) where that lies near the starting structure, and from the starting structure too where the guess goes far. A few collinear magnetic orders are tried wherever a moment survives, and the relaxation keeps the starting symmetry unless such an order lowers it. All this is at 0 K, for perfectly ordered crystals, without zero-point energy, spin–orbit coupling, a Hubbard U or long-range dispersion forces. VASP gives the energies, forces and stresses, and our own optimiser moves the atoms and the cell, with the stress corrected for the finite cutoff."}, "values": {"volume_Å3_per_atom": 12.96, "density_g_per_cm3": 7.58, "band_gap_eV": 3.5, "least_direct_gap_eV": 3.53, "magnetic_order": "none"}, "structure": {"cell": {"a": 10.714, "b": 10.299, "c": 7.473, "beta": 131.04}, "sites": [["K", "4e", 0, 0.2039, 0.25], ["Lu", "4e", 0, 0.7734, 0.25], ["W", "8f", 0.1972, 0.4997, 0.2331], ["O", "8f", 0.0193, 0.3902, 0.9649], ["O", "8f", 0.1301, 0.0896, 0.6915], ["O", "8f", 0.1914, 0.427, 0.4462], ["O", "8f", 0.2152, 0.1553, 0.1183]], "relaxed_in": "AM05", "starting_structure": "a measured one from the Crystallography Open Database", "before_relaxation": {"space_group": "C2/c", "cell": {"a": 10.591, "b": 10.245, "c": 7.5, "beta": 130.73}, "sites": [["K", "4e", 0, 0.201, 0.25], ["Lu", "4e", 0, 0.7718, 0.25], ["W", "8f", 0.1971, 0.4999, 0.2356], ["O", "8f", 0.0233, 0.3894, 0.9686], ["O", "8f", 0.1266, 0.083, 0.6891], ["O", "8f", 0.1901, 0.4232, 0.4421], ["O", "8f", 0.2212, 0.1588, 0.1218]]}}, "measured": ["Measured at an unlisted temperature: a = 10.591 Å, b = 10.245 Å, c = 7.500 Å and β = 130.73° (Wang et al., Crystal Growth & Design, 2005; COD 4505086). The relaxed volume is 0.8% larger. In the measured cell, the relaxed fractional coordinates put every atom within 0.08 Å of its measured place."], "notes_on_the_results": {"notes": ["Relaxed KLuW₂O₈: space group C2/c, 24 atoms in the primitive cell, 12.96 Å³ per atom, 7.58 g/cm³", "Neighbours: K has 12 O (10 at 2.77 to 3.08 and 2 at 3.47 Å) [2 more O at 3.84 Å]. Lu has 8 O (6 at 2.22 to 2.26 and 2 at 2.80 Å). W has 6 O at 1.79 to 2.23 Å [WO₆ octahedron, uneven bonds, angles 73 to 104°]. O1 has 2 W at 1.98 and 2.08 Å, 1 Lu at 2.24 Å and 1 K at 2.97 Å. O2 has 1 W at 1.79 Å, 1 Lu at 2.22 Å and 2 K at 2.86 and 3.47 Å. O3 has 2 W at 1.80 and 2.23 Å (136° apart) and 2 K at 2.77 and 2.84 Å. O4 has 1 W at 1.82 Å, 2 Lu at 2.26 and 2.80 Å and 1 K at 3.08 Å. The shortest W–W distance is 3.27 Å, Lu–W 3.57 Å, K–W 3.66 Å and K–Lu 3.74 Å.", "Elemental O couldn't be calculated in AM05, so there is no formation energy.", "Magnetism: no moments survive from a start with parallel spins.", "Band gap (AM05): 3.50 eV, indirect, from a point near k = (0, 1, 0.2) to a point near k = (0, 0.35, 0). The least direct gap is 3.53 eV, at the zone-boundary point k = (0, 1, 0). Here k is in the reciprocal axes of the conventional cell."]}, "run_times": {"this_calculation": ["VASP, AM05 single point, 2 runs (24 atoms): 95 s (16 k-points, spin-polarised, light settings) and 6.2 min (4×4×4 k-mesh) on 32 vCPUs (AMD EPYC).", "The learned potential PET-OMat, finite-difference Hessian to precondition DFT's relaxation (24 atoms): 13 s on 4 vCPUs (AMD EPYC).", "VASP, AM05 relaxation (24 atoms, 16 k-points, 6 steps): 7.7 min on 32 vCPUs (AMD EPYC).", "VASP, AM05 single point with band energies (24 atoms, 3×3×3 k-mesh, bands at 111 k-points): 8.3 min on 32 vCPUs (AMD EPYC).", "Together these used 13 vCPU-hours."]}}